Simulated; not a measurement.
{"formula": "PdPtZnGa", "space_group": "F-43m", "property": "a calculation that gave no result", "of": {"calculation": "a search for hops in a learned potential", "settings": {"ion": "Ga", "by": "vacancy"}}, "method": {"name": "a search for hops in a learned potential, for the crystal as relaxed in r²SCAN", "program": "UPET 0.3.1, and the DFT code"}, "structure": {"cell": {"a": 6.116}, "sites": [["Pd", "4a", 0, 0, 0], ["Pt", "4b", 0.5, 0.5, 0.5], ["Zn", "4c", 0.25, 0.25, 0.25], ["Ga", "4d", 0.75, 0.75, 0.75]], "relaxed_in": "r²SCAN", "starting_structure": "a calculated one from the Alexandria database"}, "ground_state": {"method": "r²SCAN", "program": "dft", "energy_above_hull_meV_per_atom": 47, "magnetic_order": "none"}, "notes_on_the_results": {"notes": ["No barrier is given for Ga by vacancies, since the lowest path that was found between Ga's own sites needs a hop of 4.32 Å, while Pd's lie 2.65 Å from them, so that a cycle of jumps through those, which isn't tried, may be lower. So DFT had no sound path to calculate. The search ran in the learned potential PET-MAD, in a supercell of 64 atoms that repeats every 10.6 Å, with the crystal's lattice held. The vacancy and its saddles were then relaxed again in a cell of 256 atoms (17.3 Å), whose energies are given. Energies are counted from the vacancy's lowest form. The hops are one of 4.32 Å along ⟨110⟩, with its saddle at 2.92 eV; one of 6.12 Å along ⟨100⟩, at 4.79 eV in the smaller cell. A saddle that is given only for the smaller cell couldn't be followed into the larger. As the potential relaxes them, without DFT, the hops that it followed to a saddle cross the crystal in all three directions at 2.92 eV, which fails a check and may be far off. That figure doesn't count as a value. Every barrier, place, length and energy here, but the perfect crystal's, comes from structures that the learned potential relaxed and DFT didn't. Within one search, any second potential only recalculates the energies, with no atom moved, and its figures aren't given here."]}, "run_times": {"this_calculation": ["The learned potential PET-MAD, relaxations and nudged elastic bands for a vacancy's hops, then single points of the smaller cell in PET-OMat (63 atoms, at least 2 paths, minima and saddles relaxed again with 255 atoms): 10 min on 16 vCPUs (Intel Xeon)."]}}